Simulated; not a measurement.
{"formula": "CuNb3O8", "space_group": "P2_1/c", "property": "the gap and the moments in a hybrid functional", "method": {"name": "a hybrid functional, starting from the crystal as relaxed in r²SCAN", "program": "dft", "settings": {"hybrid": "r2SCAN0"}, "run_in": "r²SCAN0", "as_run": ["The DFT code calculated the crystal as relaxed in r²SCAN, with no atom moved, in r²SCAN0, which has 25% exact exchange at every range, with the rest of exchange and correlation from r²SCAN."], "in_general": "Bands and any moments are made self-consistent in the hybrid from the ground state's magnetic order, with atoms held and without spin–orbit coupling. The less a crystal screens, the more exact exchange it needs. In our tests against 125 nonmagnetic solids' measured gaps, HSE06 was mostly nearer where PBE0 gave under 5 eV, which averaged 0.5 too wide. PBE0 was nearer above. Beyond 6.5 eV both fell short. The DFT code gives the levels and the moments, and our own scripts find the band edges among them."}, "notes": ["The DFT code calculated the crystal as relaxed in r²SCAN, with no atom moved, in r²SCAN0, which has 25% exact exchange at every range, with the rest of exchange and correlation from r²SCAN."], "structure": {"cell": {"a": 7.523, "b": 5.047, "c": 15.314, "beta": 107.35}, "sites": [["Cu", "4e", 0.2409, 0.244, 0.0801], ["Nb", "4e", 0.0164, 0.7448, 0.1645], ["Nb", "4e", 0.2478, 0.7494, 0.4242], ["Nb", "4e", 0.4911, 0.2378, 0.3324], ["O", "4e", 0.0032, 0.0692, 0.0987], ["O", "4e", 0.0849, 0.581, 0.7844], ["O", "4e", 0.1475, 0.0734, 0.4527], ["O", "4e", 0.2349, 0.6025, 0.1549], ["O", "4e", 0.2782, 0.0781, 0.8452], ["O", "4e", 0.3507, 0.6028, 0.5387], ["O", "4e", 0.416, 0.0724, 0.2182], ["O", "4e", 0.4585, 0.5737, 0.8995]], "relaxed_in": "r²SCAN", "starting_structure": "a calculated one from the Materials Project"}, "values": {"band_gap_by_r²SCAN0_in_eV": 2.6}, "notes_on_the_results": {"notes": ["Band gap (r²SCAN0): 2.60 eV, indirect, from the zone-boundary point k = (0.5, 0.5, −0.5) to a point near k = (0, 0.25, 0). The least direct gap is 2.68 eV, at a point near k = (0, 0.36, 0). r²SCAN's own gap is 0.85 eV, and its least direct gap is 0.93 eV. Here k is in the reciprocal axes of the conventional cell."]}, "run_times": {"this_calculation": ["r²SCAN0 single point (48 atoms, 32 k-points): 56 s on 32 vCPUs (AMD EPYC).", "r²SCAN0 single point with band energies (48 atoms, 32 k-points, bands at 6 k-points): 86 s on 32 vCPUs (AMD EPYC).", "Together these used 76 vCPU-minutes."]}}